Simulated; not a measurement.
{"formula": "Zn2MnSe3", "space_group": "Cc", "property": "phonon spectrum", "method": {"name": "harmonic phonons by finite displacements in r²SCAN", "program": "The DFT code for the forces and phonopy 4.13 for the dynamical matrices, with our own scripts for the force constants, their interpolation and the sums", "known_error": "In our tests of r²SCAN on magnetic insulators, mostly with a U, the highest optical frequency at Γ, without any longitudinal shift, was typically 1% from the measured one and at worst 35% (17 crystals), and the entropy, which lacks the spins' part, up to 22% too low (4). Those tests had phonopy's usual interpolation, and not this one, which hasn't been tested against measurement. It's least sure for the softest sound waves, which it can make too stiff or too soft, and so for the displacements, above all in layers, chains or molecules."}, "notes": ["The force constants are from frozen waves at 8 distinct wavevectors, on a superlattice that is at least 13 Å across.", "Its magnetic state has less symmetry than its space group, as has any distortion that comes with it, which can split modes, and where it makes two kinds of one named point, the softer is listed.", "The LO–TO splitting is from Born charges and ε∞ found by perturbation theory with PBEsol+U, on the crystal as relaxed in PBEsol+U, with a U of 3.9 eV on Mn, so the longitudinal modes and the highest frequency are less sure than the rest.", "The optical frequencies at Γ are without the shift of the longitudinal modes.", "The sums over the modes are given whether or not the crystal survives to each temperature, and leave out anharmonicity, thermal expansion and the spins' part.", "An instability between the calculated wavevectors could be missed, as could a weak one to a uniform strain.", "The Debye temperature is that of a Debye spectrum with the same mean frequency, and can lie far from the usual one, which rests on the sound waves.", "Wavevectors q are in the reciprocal axes of the conventional cell. After ≡ comes the shortest equivalent one.", "The remaining notes are on the crystal's structure and ground state.", "r²SCAN can choose the wrong magnetic order, or give one to a crystal that really has none."], "caution": "The crystal's structure or ground state is in some doubt; see the notes after the results.", "structure": {"cell": {"a": 7.024, "b": 12.175, "c": 6.989, "beta": 109.31}, "sites": [["Zn", "4a", -0.0001, 0.0835, -0.0004], ["Zn", "4a", 0, 0.2474, 0.5], ["Mn", "4a", 0.0007, 0.4165, 0.9994], ["Se", "4a", 0.1184, 0.0822, 0.3721], ["Se", "4a", 0.1285, 0.2461, 0.8731], ["Se", "4a", 0.1297, 0.412, 0.3807]], "relaxed_in": "r²SCAN", "starting_structure": "a calculated one from the Alexandria database"}, "values": {"has_imaginary_modes": false, "highest_frequency_cm-1": 248, "optical_frequencies_at_gamma_cm-1": [52, 52, 65, 67, 72, 75, 90, 91, 94, 94, 160, 161, 164, 164, 166, 190, 192, 193, 194, 199, 201, 203, 203, 204, 207, 208, 210, 220, 223, 224, 226, 227, 227], "highest_longitudinal_frequency_at_gamma_cm-1": 248, "frequencies_at_zone_boundary_cm-1": {"q = (0, 0, 1/2)": [41, 41, 41, 41, 68, 68, 70, 70, 91, 91, 94, 94, 108, 108, 160, 160, 166, 166, 190, 190, 194, 194, 201, 201, 205, 205, 207, 207, 213, 213, 224, 224, 226, 226, 240, 240], "q = (1, 0, 0) ≡ (0, 1, 0)": [41, 45, 51, 52, 61, 63, 69, 71, 74, 75, 89, 90, 105, 108, 160, 162, 166, 186, 193, 194, 196, 199, 201, 202, 203, 206, 207, 209, 210, 212, 221, 221, 226, 227, 237, 240], "q = (1/2, 1/2, 0)": [46, 51, 55, 63, 66, 67, 71, 74, 82, 85, 87, 90, 108, 114, 152, 155, 156, 158, 194, 197, 201, 201, 202, 203, 204, 206, 208, 210, 211, 214, 221, 223, 227, 229, 235, 240], "q = (1/2, 1/2, 1/2)": [51, 52, 55, 58, 59, 65, 69, 69, 70, 71, 80, 83, 119, 122, 143, 146, 165, 186, 194, 199, 201, 201, 203, 203, 204, 205, 207, 209, 212, 214, 221, 222, 227, 228, 233, 236], "q = (1, 0, 1/2) ≡ (0, 1, 1/2)": [59, 59, 63, 63, 66, 66, 70, 70, 77, 77, 85, 85, 130, 130, 135, 135, 155, 156, 198, 199, 202, 202, 203, 203, 206, 206, 211, 211, 212, 212, 222, 222, 231, 231, 234, 234]}, "dispersion_cm-1": {"(ζ, 0, 0)": {"ζ = 0": [0, 0, 0, 52, 52, 65, 67, 72, 75, 90, 91, 94, 94, 160, 161, 164, 164, 166, 190, 192, 193, 195, 201, 201, 203, 203, 207, 208, 210, 214, 223, 224, 226, 227, 227, 246], "ζ = 1/2*": [40, 43, 61, 61, 65, 69, 70, 73, 74, 84, 92, 92, 108, 132, 133, 153, 163, 163, 192, 193, 199, 201, 203, 203, 206, 206, 209, 210, 211, 214, 220, 226, 228, 228, 233, 239], "ζ = 1": [41, 45, 51, 52, 61, 63, 69, 71, 74, 75, 89, 90, 105, 108, 160, 162, 166, 186, 193, 194, 196, 199, 201, 202, 203, 206, 207, 209, 210, 212, 221, 221, 226, 227, 237, 240]}, "(0, ζ, 0)": {"ζ = 0": [0, 0, 0, 52, 52, 65, 67, 72, 75, 90, 91, 94, 94, 161, 161, 164, 164, 166, 191, 191, 193, 194, 199, 202, 203, 205, 205, 208, 209, 220, 220, 223, 225, 227, 227, 248], "ζ = 1/2*": [24, 37, 56, 56, 60, 61, 69, 71, 72, 81, 82, 84, 90, 140, 159, 161, 173, 181, 183, 191, 198, 200, 201, 202, 204, 204, 206, 208, 213, 215, 220, 222, 225, 226, 228, 245], "ζ = 1": [41, 45, 51, 52, 61, 63, 69, 71, 74, 75, 89, 90, 105, 108, 160, 162, 166, 186, 193, 194, 196, 199, 201, 202, 203, 206, 207, 209, 210, 212, 221, 221, 226, 227, 237, 240]}, "(0, 0, ζ)": {"ζ = 0": [0, 0, 0, 52, 52, 65, 67, 72, 75, 90, 91, 94, 94, 160, 161, 164, 164, 166, 190, 192, 193, 194, 201, 201, 203, 204, 207, 208, 210, 214, 223, 224, 225, 226, 227, 248], "ζ = 1/4*": [23, 24, 50, 50, 58, 67, 69, 71, 73, 90, 91, 93, 94, 145, 160, 161, 165, 166, 190, 191, 194, 195, 201, 202, 204, 205, 207, 209, 211, 213, 224, 224, 225, 226, 231, 246], "ζ = 1/2": [41, 41, 41, 41, 68, 68, 70, 70, 91, 91, 94, 94, 108, 108, 160, 160, 166, 166, 190, 190, 194, 194, 201, 201, 205, 205, 207, 207, 213, 213, 224, 224, 226, 226, 240, 240]}}, "density_of_states": {"bin_width_cm-1": 20, "percent_of_modes": [0, 1, 9, 17, 8, 1, 3, 7, 4, 7, 26, 15, 1]}, "mean_frequency_cm-1": 152, "mean_frequency_by_element_cm-1": {"Zn": 143, "Mn": 165, "Se": 154}, "debye_temperature_of_the_mean_frequency_K": 292, "widest_gap_cm-1": 0, "zero_point_energy_meV_per_atom": 28.3, "vibrational_free_energy_meV_per_atom": {"50 K": 27, "100 K": 23, "200 K": 1, "298 K": -32, "600 K": -176, "1000 K": -426}, "vibrational_entropy_J_per_K_mol_atoms": {"50 K": 5.0, "100 K": 13.6, "200 K": 27.4, "298 K": 36.6, "600 K": 53.5, "1000 K": 66.2}, "isochoric_heat_capacity_J_per_K_mol_atoms": {"50 K": 8.4, "100 K": 16.7, "200 K": 22.2, "298 K": 23.7, "600 K": 24.6, "1000 K": 24.8}, "isochoric_specific_heat_at_298_K_J_per_g_K": 0.336, "mean_on_site_force_constant_N_per_m": {"Zn": 95, "Mn": 105, "Se": 131}, "rms_displacement_along_one_axis_at_298_K_Å": {"Zn": 0.118, "Mn": 0.118, "Se": 0.104}, "rms_displacement_along_one_axis_at_0_K_Å": {"Zn": 0.049, "Mn": 0.051, "Se": 0.043}, "rms_displacement_by_axis_at_298_K_Å": {"Zn": {"a": 0.118, "b": 0.117, "c": 0.117}, "Mn": {"a": 0.117, "b": 0.116, "c": 0.121}, "Se": {"a": 0.103, "b": 0.103, "c": 0.104}}}, "ground_state": {"method": "r²SCAN", "program": "dft", "energy_above_hull_meV_per_atom": 10, "magnetic_order": "antiferromagnetic"}, "notes_on_the_results": {"notes": ["For the interpolation, each force constant, apart from the dipoles' part, which is summed by Ewald's method, is shared among its pair's periodic images, with weights that fall as the seventh power of their distance, and the shares are then adjusted to meet Born and Huang's conditions of rotational invariance and zero stress. That leaves the modes at the superlattice's own wavevectors as they were calculated.", "The zone's boundary is listed only where a wave doubles the cell. The softest mode there has 53% of its kinetic energy on Se, 33% on Zn and 14% on Mn, and moves the atoms mostly along a.", "The spectrum has no gap wider than 6 cm⁻¹.", "The forces are those of its calculated antiferromagnetic order at 0 K.", "The dispersion's lines are in the reciprocal axes of the conventional cell, and run from Γ up to the wave that doubles the primitive cell. A point with * is interpolated, which is least sure for the lowest branches, and can make a real mode imaginary, or an imaginary one real. At ζ = 0 the longitudinal modes have their shift for that direction. The moments make some equivalent directions unlike. Each line is only one of those, and its indices don't say which.", "The remaining notes are on the crystal's structure and ground state.", "Without a U, the gap in r²SCAN of a compound with moments on an open d shell can be several times too narrow."]}, "run_times": {"this_property": ["r²SCAN single point, 325 runs (spin-polarised): from 35 s (24 atoms, 72 k-points) to 2.6 min (48 atoms, 36 k-points) on 16 vCPUs, summing to 7.3 h.", "PBEsol+U single point, 2 runs (24 atoms, spin-polarised): 19 s (24 k-points) and 58 s (80 k-points) on 16 vCPUs (AMD EPYC).", "PBEsol+U relaxation (24 atoms, 24 k-points, spin-polarised, 4 steps): 24 s on 16 vCPUs (AMD EPYC).", "PBEsol+U single point with band energies, 2 runs (24 atoms, 80 k-points, spin-polarised): 47 s (bands at 7 k-points) and 2.1 min (bands at 103 k-points) on 16 vCPUs (AMD EPYC).", "PBEsol+U DFPT permittivity and Born charges with their ground state (24 atoms, 32 k-points, 110-point k-mesh for the density and further k-points of its own for the field's response, spin-polarised): 4.2 min on 32 vCPUs (AMD EPYC).", "phonopy, phonon spectrum and thermal properties from given force constants (12 atoms): 6 s on 4 vCPUs (AMD EPYC).", "phonopy, phonon spectrum and thermal properties from given force constants (12 atoms): 28 s on 1 vCPU (Intel Xeon).", "phonopy, phonon density of states from given force constants (12 atoms): 10 s on 1 vCPU (Intel Xeon).", "phonopy, phonon dispersion from given force constants (12 atoms): 1 s on 1 vCPU (Intel Xeon).", "Together these used 120 vCPU-hours."]}}